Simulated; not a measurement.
{"formula": "LiMgInF6", "space_group": "P4_2nm", "property": "effective masses", "method": {"name": "r²SCAN without spin–orbit coupling or phonons, as the bare bands' conductivity masses, averaged over each edge's carriers at 300 K", "program": "The DFT code and BoltzTraP2 26.3.1", "known_error": "We have no test on bands as narrow as its holes', whose masses depend strongly on the functional, and whose real carriers often hop as small polarons, while in our tests the electrons' masses of 12 semiconductors were 8% off HSE06's."}, "notes": ["A carrier's mass is the harmonic mean over directions.", "The distance to the next band is the least at one k-point, among the states within 0.1 eV of the edge.", "A density-of-states mass gives the effective density of states at 300 K, and can lie under the conductivity mass where a band isn't parabolic.", "The remaining notes are on the crystal's structure and ground state.", "The gap of a halide in r²SCAN is typically 25 to 35% too narrow, by our tests."], "structure": {"cell": {"a": 4.741, "c": 9.365}, "sites": [["Li", "2a", 0, 0, 0], ["Mg", "2a", 0, 0, 0.3309], ["In", "2a", 0, 0, 0.6661], ["F", "4c", 0.1906, 0.1906, 0.1693], ["F", "4c", 0.1963, 0.1963, 0.4927], ["F", "4c", 0.2041, 0.2041, 0.8331]], "relaxed_in": "r²SCAN", "starting_structure": "a calculated one from the Alexandria database"}, "values": {"electron_mass_mₑ": 0.64, "electron_masses_by_direction_mₑ": {"in the ab plane": 0.65, "along c": 0.63}, "electron_density_of_states_mass_mₑ": 0.63, "effective_density_of_conduction_states_at_300_K_per_cm3": 1.3e+19, "conduction_bottom_at": "Γ", "distance_to_the_next_conduction_band_eV": 1.13, "hole_mass_mₑ": 4.0, "hole_masses_by_direction_mₑ": {"in the ab plane": 3.8, "along c": 4.6}, "hole_density_of_states_mass_mₑ": 3.6, "effective_density_of_valence_states_at_300_K_per_cm3": 1.7e+20, "valence_top_at": "Γ", "distance_to_the_next_valence_band_eV": 0.06}, "ground_state": {"method": "r²SCAN", "program": "dft", "energy_above_hull_meV_per_atom": 11, "magnetic_order": "none"}, "notes_on_the_results": {"notes": ["The remaining notes are on the crystal's structure and ground state.", "The crystal lies 11 meV per atom above another structure of this formula, one from our own calculations in space group P312."]}, "run_times": {"this_property": ["r²SCAN single point with band energies (18 atoms, 75 k-points, bands at 40 k-points): 22 s on 4 vCPUs (AMD EPYC).", "r²SCAN single point with band energies, 4 runs (18 atoms, 75 k-points): from 10 s (bands at 83 k-points) to 60 s (bands at 320 k-points) on 16 vCPUs, summing to 99 s.", "BoltzTraP2, band interpolation and Boltzmann transport (18 atoms, 8 bands, 179 irreducible k-points): 6 s on 4 vCPUs (Intel Xeon).", "Together these used 28 vCPU-minutes."]}}